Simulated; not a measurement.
{"formula": "Ag3CoF6", "space_group": "P2_1/c", "property": "electronic permittivity and Born charges", "method": {"name": "HSE06 perturbation theory, with the ions held, on the structure from r²SCAN+U (U = 2.3 eV on Co), in its magnetic order", "program": "dft", "known_error": "In our tests of HSE06 on 15 magnetic insulators, beside four in which it gave no value or didn't finish, the electronic permittivity was typically 6% from the measured one, and no crystal's mean error was much over 10%, except in two compounds of Eu, whose values were 20 and 51% too high."}, "notes": ["The indices and the reflectance, at normal incidence, hold well below the gap and above the vibrations, and the polarisability is by Clausius and Mossotti's relation. A single permittivity is a mean over directions, and the single index and the reflectance follow from the mean electronic permittivity. The principal indices are listed lowest first, and the birefringence is their spread.", "Tensors have x along a and y in the plane of a and b, and a Born tensor is that of the atom at its site's listed position, with a row for each direction of the field. An element's sites are numbered in the structure's order.", "The structure's stability wasn't tested in HSE06.", "The remaining notes are on the crystal's structure and ground state.", "In our tests on five chlorides and bromides, the gap in r²SCAN with a U was up to 1.5 eV too narrow. We have tested no fluoride, whose gap may be several eV too narrow.", "r²SCAN+U can choose the wrong magnetic order, or give one to a crystal that really has none."], "caution": "Some of these results are doubtful; see the notes after them.", "structure": {"cell": {"a": 5.738, "b": 6.019, "c": 9.351, "beta": 122.15}, "sites": [["Ag", "2a", 0, 0, 0], ["Ag", "4e", 0.2105, 0.0744, 0.7453], ["Co", "2d", 0.5, 0, 0.5], ["F", "4e", 0.1661, 0.1605, 0.4464], ["F", "4e", 0.2959, 0.7355, 0.436], ["F", "4e", 0.4027, 0.0499, 0.2685]], "relaxed_in": "r²SCAN+U (U = 2.3 eV on Co)", "starting_structure": "a calculated one from the Alexandria database"}, "values": {"electronic_permittivity": 3.13, "refractive_index": 1.77, "principal_refractive_indices": [1.738, 1.766, 1.8], "birefringence": 0.061, "reflectance_below_the_gap": 0.077, "electronic_polarisability_Å3_per_formula_unit": 13.5, "electronic_permittivity_tensor": [[3.07, 0, 0.05], [0, 3.24, 0], [0.05, 0, 3.07]], "born_charges_e": [{"site": "Ag1", "mean": 1.4, "tensor": [[1.35, 0.1, 0.11], [0.04, 1.45, 0.07], [0.15, 0.04, 1.41]]}, {"site": "Ag2", "mean": 1.39, "tensor": [[1.42, 0.05, 0.04], [0.06, 1.44, 0.08], [0.01, 0.1, 1.32]]}, {"site": "Co", "mean": 3.49, "tensor": [[3.36, 0.34, 0.27], [0.23, 3.74, -0.05], [0.14, 0.09, 3.37]]}, {"site": "F1", "mean": -1.28, "tensor": [[-1.48, 0.3, -0.09], [0.32, -1.29, 0.11], [-0.08, 0.05, -1.05]]}, {"site": "F2", "mean": -1.32, "tensor": [[-1.18, -0.5, -0.24], [-0.48, -1.8, -0.29], [-0.22, -0.33, -0.98]]}, {"site": "F3", "mean": -1.24, "tensor": [[-1.1, 0.11, 0.1], [0.14, -0.94, 0.13], [0.15, 0.1, -1.68]]}]}, "ground_state": {"method": "r²SCAN+U", "program": "dft", "energy_above_hull_meV_per_atom": 0, "magnetic_order": "antiferromagnetic"}, "notes_on_the_results": {"notes": ["Where the gap without exact exchange is narrow or closed, as it is here, HSE06's electronic permittivity can be far off."]}, "run_times": {"this_property": ["HSE06 single point (20 atoms, 36 k-points, spin-polarised): 17 min on 16 vCPUs (AMD EPYC).", "HSE06 DFPT permittivity and Born charges with their ground state (20 atoms, 36 k-points, further k-points of its own for the field's response, spin-polarised): 13 min on 32 vCPUs (AMD EPYC).", "Together these used 11 vCPU-hours."]}}